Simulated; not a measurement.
{"series": "A free film of a compound in the phase tetragonal (P4₂/nmc) with (001) faces, 6 layers of cations thick, at +3% biaxial strain, bare", "what_changes": "the compound", "about": "These values are gathered from the members' own records, and the series may have further members that aren't given here. A pair of members is compared in the methods that have both. The methods disagree on it if two put it in opposite orders, each by more than any stated margin, and it's otherwise too close to tell if one is within that margin. Signs are counted likewise. A percentage is null where the mean size is within the margin. Agreement between methods doesn't show that they're right.", "quantities": [{"quantity": "the mean surface energy of its two faces, in J/m²", "methods_and_checks": ["Single points, in VASP unless another code is named, on r²SCAN+rVV10 structures that the learned potential PET-MAD searched, at 0 K with static nuclei. One-shot HSE06 is HSE06's energy and levels on r²SCAN+rVV10's orbitals, without self-consistency. r²SCAN+rVV10's bare surface energies, as means over Wulff shapes, against 17 measured on oxides, nearly all by calorimetry on powders: 28% off on average (our mark is 25%), and 7 are too large in size; the changes between them are 79% off (mark 50%), and 37 of 49 go the right way. This missed our marks. The measurements disagree too: monoclinic ZrO2 has 3.45 J/m² by its heat of solution (Radha et al., 2009), and 1.93 by that of adsorbing water (Drazin and Castro, 2015). r²SCAN+rVV10's shifts of the outer atoms, against 18 from diffraction on TiO2, Al2O3, MgO and ZnO: 64% off on average (our mark is 40%), and 12 are too large in size; 16 of 18 have the right sign. This missed our marks. A search with twice the effort, from another seed, found a lower form, by over 0.02 J/m², in 0 of 40 bare films that keep their phase. The largest gain was 0.00 J/m², or 0% of their mean surface energy. The records give the forms so found, but a film with no such start may have missed as much."], "members": [{"member": "ZrO2", "note": "It keeps its phase only while its symmetry is held.", "r²SCAN+rVV10": 1.624, "r²SCAN": 1.377, "PBEsol": 1.334, "LDA": 1.609, "one-shot HSE06": 1.252, "HSE06": 1.256}, {"member": "Hf0.5Zr0.5O2", "note": "It keeps its phase only while its symmetry is held.", "r²SCAN+rVV10": 1.676, "r²SCAN": 1.41, "PBEsol": 1.381, "LDA": 1.668, "one-shot HSE06": 1.261, "HSE06": 1.264}], "agreement": {"margin": 0.02, "all methods": {"on_each_member's_sign": {"agree": 2, "disagree": 0}, "on_each_pair's_order": {"agree": 0, "disagree": 0, "too_close_to_tell": 1}}, "r²SCAN against r²SCAN+rVV10": {"on_each_member's_sign": {"agree": 2, "disagree": 0}, "on_each_pair's_order": {"agree": 1, "disagree": 0}, "mean_difference": -0.257, "mean_absolute_difference_as_percent_of_the_mean_size": 15.5, "mean_absolute_difference_in_changes_between_members_as_percent_of_their_mean_size": 36.5}, "PBEsol against r²SCAN+rVV10": {"on_each_member's_sign": {"agree": 2, "disagree": 0}, "on_each_pair's_order": {"agree": 1, "disagree": 0}, "mean_difference": -0.292, "mean_absolute_difference_as_percent_of_the_mean_size": 17.7, "mean_absolute_difference_in_changes_between_members_as_percent_of_their_mean_size": 9.6}, "LDA against r²SCAN+rVV10": {"on_each_member's_sign": {"agree": 2, "disagree": 0}, "on_each_pair's_order": {"agree": 1, "disagree": 0}, "mean_difference": -0.0115, "mean_absolute_difference_as_percent_of_the_mean_size": 0.7, "mean_absolute_difference_in_changes_between_members_as_percent_of_their_mean_size": 13.5}, "one-shot HSE06 against r²SCAN+rVV10": {"on_each_member's_sign": {"agree": 2, "disagree": 0}, "on_each_pair's_order": {"agree": 0, "disagree": 0, "too_close_to_tell": 1}, "mean_difference": -0.394, "mean_absolute_difference_as_percent_of_the_mean_size": 23.8, "mean_absolute_difference_in_changes_between_members_as_percent_of_their_mean_size": 82.7}, "HSE06 against r²SCAN+rVV10": {"on_each_member's_sign": {"agree": 2, "disagree": 0}, "on_each_pair's_order": {"agree": 0, "disagree": 0, "too_close_to_tell": 1}, "mean_difference": -0.39, "mean_absolute_difference_as_percent_of_the_mean_size": 23.6, "mean_absolute_difference_in_changes_between_members_as_percent_of_their_mean_size": 84.6}}}, {"quantity": "the film's energy over the compound's usual crystal, in meV per cation", "methods_and_checks": ["Single points, in VASP unless another code is named, on r²SCAN+rVV10 structures that the learned potential PET-MAD searched, at 0 K with static nuclei. One-shot HSE06 is HSE06's energy and levels on r²SCAN+rVV10's orbitals, without self-consistency. r²SCAN+rVV10's bare surface energies, as means over Wulff shapes, against 17 measured on oxides, nearly all by calorimetry on powders: 28% off on average (our mark is 25%), and 7 are too large in size; the changes between them are 79% off (mark 50%), and 37 of 49 go the right way. This missed our marks. The measurements disagree too: monoclinic ZrO2 has 3.45 J/m² by its heat of solution (Radha et al., 2009), and 1.93 by that of adsorbing water (Drazin and Castro, 2015). r²SCAN+rVV10's shifts of the outer atoms, against 18 from diffraction on TiO2, Al2O3, MgO and ZnO: 64% off on average (our mark is 40%), and 12 are too large in size; 16 of 18 have the right sign. This missed our marks. A search with twice the effort, from another seed, found a lower form, by over 0.02 J/m², in 0 of 40 bare films that keep their phase. The largest gain was 0.00 J/m², or 0% of their mean surface energy. The records give the forms so found, but a film with no such start may have missed as much."], "members": [{"member": "ZrO2", "note": "It keeps its phase only while its symmetry is held.", "r²SCAN+rVV10": 629.2, "r²SCAN": 563.6, "PBEsol": 577.4, "LDA": 683.1, "one-shot HSE06": 574.2, "HSE06": 573.6}, {"member": "Hf0.5Zr0.5O2", "note": "It keeps its phase only while its symmetry is held.", "r²SCAN+rVV10": 676.9, "r²SCAN": 606.0, "PBEsol": 609.8, "LDA": 721.9, "one-shot HSE06": 597.5, "HSE06": 597.2}], "agreement": {"margin": 3.0, "all methods": {"on_each_member's_sign": {"agree": 2, "disagree": 0}, "on_each_pair's_order": {"agree": 1, "disagree": 0}}, "r²SCAN against r²SCAN+rVV10": {"on_each_member's_sign": {"agree": 2, "disagree": 0}, "on_each_pair's_order": {"agree": 1, "disagree": 0}, "mean_difference": -68.2, "mean_absolute_difference_as_percent_of_the_mean_size": 10.5, "mean_absolute_difference_in_changes_between_members_as_percent_of_their_mean_size": 11.1}, "PBEsol against r²SCAN+rVV10": {"on_each_member's_sign": {"agree": 2, "disagree": 0}, "on_each_pair's_order": {"agree": 1, "disagree": 0}, "mean_difference": -59.5, "mean_absolute_difference_as_percent_of_the_mean_size": 9.1, "mean_absolute_difference_in_changes_between_members_as_percent_of_their_mean_size": 32.1}, "LDA against r²SCAN+rVV10": {"on_each_member's_sign": {"agree": 2, "disagree": 0}, "on_each_pair's_order": {"agree": 1, "disagree": 0}, "mean_difference": 49.4, "mean_absolute_difference_as_percent_of_the_mean_size": 7.6, "mean_absolute_difference_in_changes_between_members_as_percent_of_their_mean_size": 18.7}, "one-shot HSE06 against r²SCAN+rVV10": {"on_each_member's_sign": {"agree": 2, "disagree": 0}, "on_each_pair's_order": {"agree": 1, "disagree": 0}, "mean_difference": -67.2, "mean_absolute_difference_as_percent_of_the_mean_size": 10.3, "mean_absolute_difference_in_changes_between_members_as_percent_of_their_mean_size": 51.2}, "HSE06 against r²SCAN+rVV10": {"on_each_member's_sign": {"agree": 2, "disagree": 0}, "on_each_pair's_order": {"agree": 1, "disagree": 0}, "mean_difference": -67.6, "mean_absolute_difference_as_percent_of_the_mean_size": 10.4, "mean_absolute_difference_in_changes_between_members_as_percent_of_their_mean_size": 50.5}}}, {"quantity": "the film's gap, in eV", "methods_and_checks": ["Single points, in VASP unless another code is named, on r²SCAN+rVV10 structures that the learned potential PET-MAD searched, at 0 K with static nuclei. One-shot HSE06 is HSE06's energy and levels on r²SCAN+rVV10's orbitals, without self-consistency. The crystals' ionisation energies in HSE06, one-shot or self-consistent, against 9 from photoemission on oxides and GaN: 7% off on average (our mark is 10%), and 3 are too large in size; the changes between them are 71% off (mark 50%), and 24 of 27 go the right way. This missed our marks. A search with twice the effort, from another seed, found a lower form, by over 0.02 J/m², in 0 of 40 bare films that keep their phase. The largest gain was 0.00 J/m², or 0% of their mean surface energy. The records give the forms so found, but a film with no such start may have missed as much. One-shot gaps are wider than self-consistent ones by 10% in TiO2, 32% in CeO2, and within 5% of them in our other compounds that had both."], "members": [{"member": "ZrO2", "note": "It keeps its phase only while its symmetry is held.", "r²SCAN+rVV10": 3.59, "one-shot HSE06": 4.84, "HSE06": 4.67}, {"member": "Hf0.5Zr0.5O2", "note": "It keeps its phase only while its symmetry is held.", "r²SCAN+rVV10": 3.81, "one-shot HSE06": 5.09, "HSE06": 4.93}], "agreement": {"margin": 0.05, "all methods": {"on_each_member's_sign": {"agree": 2, "disagree": 0}, "on_each_pair's_order": {"agree": 1, "disagree": 0}}, "one-shot HSE06 against r²SCAN+rVV10": {"on_each_member's_sign": {"agree": 2, "disagree": 0}, "on_each_pair's_order": {"agree": 1, "disagree": 0}, "mean_difference": 1.26, "mean_absolute_difference_as_percent_of_the_mean_size": 34.2, "mean_absolute_difference_in_changes_between_members_as_percent_of_their_mean_size": 13.6}, "HSE06 against r²SCAN+rVV10": {"on_each_member's_sign": {"agree": 2, "disagree": 0}, "on_each_pair's_order": {"agree": 1, "disagree": 0}, "mean_difference": 1.1, "mean_absolute_difference_as_percent_of_the_mean_size": 29.7, "mean_absolute_difference_in_changes_between_members_as_percent_of_their_mean_size": 18.2}}}, {"quantity": "the crystal's ionisation energy through the film's faces, as their mean, in eV", "methods_and_checks": ["Single points, in VASP unless another code is named, on r²SCAN+rVV10 structures that the learned potential PET-MAD searched, at 0 K with static nuclei. One-shot HSE06 is HSE06's energy and levels on r²SCAN+rVV10's orbitals, without self-consistency. The crystals' ionisation energies in HSE06, one-shot or self-consistent, against 9 from photoemission on oxides and GaN: 7% off on average (our mark is 10%), and 3 are too large in size; the changes between them are 71% off (mark 50%), and 24 of 27 go the right way. This missed our marks. A search with twice the effort, from another seed, found a lower form, by over 0.02 J/m², in 0 of 40 bare films that keep their phase. The largest gain was 0.00 J/m², or 0% of their mean surface energy. The records give the forms so found, but a film with no such start may have missed as much. One-shot gaps are wider than self-consistent ones by 10% in TiO2, 32% in CeO2, and within 5% of them in our other compounds that had both."], "members": [{"member": "ZrO2", "note": "It keeps its phase only while its symmetry is held.", "r²SCAN+rVV10": 7.68, "one-shot HSE06": 8.41, "HSE06": 8.42}, {"member": "Hf0.5Zr0.5O2", "note": "It keeps its phase only while its symmetry is held.", "r²SCAN+rVV10": 7.78, "one-shot HSE06": 8.51, "HSE06": 8.52}], "agreement": {"margin": 0.05, "all methods": {"on_each_member's_sign": {"agree": 2, "disagree": 0}, "on_each_pair's_order": {"agree": 1, "disagree": 0}}, "one-shot HSE06 against r²SCAN+rVV10": {"on_each_member's_sign": {"agree": 2, "disagree": 0}, "on_each_pair's_order": {"agree": 1, "disagree": 0}, "mean_difference": 0.73, "mean_absolute_difference_as_percent_of_the_mean_size": 9.4, "mean_absolute_difference_in_changes_between_members_as_percent_of_their_mean_size": 0.0}, "HSE06 against r²SCAN+rVV10": {"on_each_member's_sign": {"agree": 2, "disagree": 0}, "on_each_pair's_order": {"agree": 1, "disagree": 0}, "mean_difference": 0.74, "mean_absolute_difference_as_percent_of_the_mean_size": 9.6, "mean_absolute_difference_in_changes_between_members_as_percent_of_their_mean_size": 0.0}}}, {"quantity": "the mean surface stress, in N/m", "methods_and_checks": ["Single points, in VASP unless another code is named, on r²SCAN+rVV10 structures that the learned potential PET-MAD searched, at 0 K with static nuclei. One-shot HSE06 is HSE06's energy and levels on r²SCAN+rVV10's orbitals, without self-consistency. It hasn't been checked against measurements. A search with twice the effort, from another seed, found a lower form, by over 0.02 J/m², in 0 of 40 bare films that keep their phase. The largest gain was 0.00 J/m², or 0% of their mean surface energy. The records give the forms so found, but a film with no such start may have missed as much."], "members": [{"member": "ZrO2", "note": "It keeps its phase only while its symmetry is held.", "r²SCAN+rVV10": 0.56}, {"member": "Hf0.5Zr0.5O2", "note": "It keeps its phase only while its symmetry is held.", "r²SCAN+rVV10": 0.01}]}]}